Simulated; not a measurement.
{"formula": "Ag3IrCl6F2", "space_group": "C2/m", "property": "magnetic ground state among collinear orders", "method": {"name": "r²SCAN", "program": "The DFT code, and the DFT code for spin–orbit coupling, in r²SCAN's locally collinear form", "known_error": "On oxides and halides that come out as metals without a U in our tests, it told rightly whether a magnet has a net moment or is an antiferromagnet in 25 of 44, and gave moments to 32 of 38 that have no magnetic order. Its competing phases and elements may have used any of our builds. Put on one zero, their energies agreed within 0.13 meV per atom in nine of ten, but about one magnetic run in fifty ended in another state."}, "notes": ["The moments are spins alone, and a site's is that within a sphere whose radius is about 0.4 of its atom's shortest bond. That holds only a third to three quarters of a 4d or 5d ion's spin.", "A label such as Ag1 counts that element's sites, in the structure's order.", "The values with spin–orbit coupling rest on a further run, with no atom moved and the spins started along c. All the others leave it out.", "Without a U, r²SCAN can turn an insulating oxide or halide with moments into a metal.", "The magnetic orders were compared without spin–orbit coupling, which is strong on Ir, and can change which is lowest.", "r²SCAN can give a metal moments that are too large, or that the real one lacks, and can choose the wrong order."], "caution": "Some of these results are doubtful; see the notes after them.", "structure": {"cell": {"a": 13.537, "b": 6.846, "c": 5.809, "beta": 110.06}, "sites": [["Ag", "2a", 0, 0, 0], ["Ag", "4f", 0.25, 0.25, 0.5], ["Ir", "2d", 0, 0.5, 0.5], ["Cl", "4i", 0.3941, 0, 0.7389], ["Cl", "8j", 0.1038, 0.2569, 0.7493], ["F", "4i", 0.1571, 0, 0.2878]], "relaxed_in": "r²SCAN", "starting_structure": "a calculated one from the Alexandria database"}, "values": {"magnetic_order": "ferromagnetic", "kind_of_order_is_decided_in_this_method": true, "net_moment_μB_per_formula_unit": 1.96, "magnetisation_T": 0.09, "site_moments_μB": {"Ag1": 0.18, "Ag2": 0.25, "Ir": 0.41, "Cl1": 0.08, "Cl2": 0.06, "F": 0.14}, "spin_polarisation_at_fermi_level_percent": -79, "with_spin_orbit": {"sizes_of_spin_moments_μB": {"Ag": {"from": 0.13, "to": 0.2}, "Ir": 0.26}, "net_spin_moment_μB_per_formula_unit": 1.42}, "without_it_on_the_same_k_points": {"sizes_of_spin_moments_μB": {"Ag": {"from": 0.18, "to": 0.25}, "Ir": 0.41}, "net_spin_moment_μB_per_formula_unit": 1.96}, "list_of_orders": [{"order": "parallel spins", "energy_meV_per_magnetic_atom": 0}, {"order": "spins opposed in none of the Ag2–Ag2 pairs at 3.42 Å, none of the Ag2–Ir pairs at 3.79 Å, all of the Ag2–Ag2 pairs at 5.81 Å and none at 6.77 Å (0.2 μB on only 2/3 of the Ag)", "energy_meV_per_magnetic_atom": 6.6}, {"order": "spins opposed in none of the Ag2–Ag2 pairs at 3.42 Å, half of the Ag2–Ir pairs at 3.79 Å, all of the Ag1–Ag2 pairs at 5.44 Å, all of the Ag2–Ag2 pairs at 5.81 Å and all at 6.77 Å (0.2 μB on only 2/3 of the Ag and 0.2 μB on Ir)", "energy_meV_per_magnetic_atom": 7.7}]}, "ground_state": {"method": "r²SCAN", "program": "The DFT code, and the DFT code for spin–orbit coupling, in r²SCAN's locally collinear form", "energy_above_hull_meV_per_atom": 57}, "notes_on_the_results": {"notes": ["By their coarse meshes of k-points, the list's energies can be several meV off.", "The polarisation is averaged over about 0.1 eV, and is negative since it favours the minority spin.", "The pairs that Cl bridges at over 140° are Ag–Cl–Ag at 5.44 Å (142°).", "This is the lowest state found from 17 collinear starts. The list's distances and energies, per magnetic atom, are from rougher runs with fewer k-points, on the structure relaxed from parallel spins. With the two compared states relaxed and with the full k-points, the best other state lies 6.6 meV per magnetic atom higher. The list leaves out further states, from +10.6 up. The atoms that count as magnetic here are 2/3 of the Ag and all of the Ir.", "It isn't a half-metal: the majority spin has a gap of 2.14 eV, but the Fermi level lies 0.05 eV below it.", "The run with the coupling was started afresh, and also from larger moments. The starts ended within 0.1 meV per atom of each other, and the first is given. The spins' common axis was held where it started, and another may be lower in energy.", "With spin–orbit coupling, Ir's spin density can point many ways within each atom, and r²SCAN has no unique form for that. The run with it takes the locally collinear form, which follows the spin's direction at each point. The gap and Ir's spin can depend strongly on that choice, and on the code. The projected form, which is the DFT code's default and takes only the spin along one axis, tends to give narrower gaps, and the multicollinear form wider ones. None is known to be the most accurate.", "The integral of the spin density's size, whatever its direction, is 1.60 μB per formula unit with the coupling and 2.08 without it."]}}